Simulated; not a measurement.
{"formula": "Cs2Ce2PaS6", "space_group": "C2/m", "property": "refractive index and optical absorption", "method": {"name": "r²SCAN+rVV10 by independent particles, moved to HSE06's gap, without excitons, local fields, phonons or spin–orbit coupling", "program": "dft", "known_error": "We have no test on magnets, and in our tests on 54 other crystals with direct gaps over 1.2 eV, it missed the refractive index measured below the gap by 3% on average."}, "notes": ["Spin–orbit coupling, which is left out, splits a partly filled f shell, and may change the gap and this spectrum markedly.", "The onsets share the error of HSE06's gap. We have no test on such magnets, and in our tests on four magnetic dioxides of actinides HSE06 missed the measured gap by 0.3 eV on average.", "The remaining notes are on the crystal's structure and ground state.", "Few compounds of Pa have been made, so a missing competing phase is likelier than usual.", "r²SCAN leaves the 4f electron of trivalent Ce at the Fermi level, which can make an insulator a metal. A partly filled 4f shell has several states in r²SCAN, and a calculation can end in one that is up to 0.1 eV per atom above the lowest.", "A partly filled 5f shell has several states in r²SCAN, and a calculation can end in one that is up to 0.1 eV per atom above the lowest, with another gap and another ranking of the magnetic orders.", "r²SCAN puts the filled 5f levels of protactinium too high and the empty ones too low, so the real gap may be much wider than r²SCAN's.", "With spin–orbit coupling a gap in r²SCAN+rVV10 is usually too narrow, so it needn't be nearer the real one than the gap without.", "r²SCAN+rVV10 can choose the wrong magnetic order, or give one to a crystal that really has none."], "caution": "Some of these results are doubtful; see the notes after them.", "structure": {"cell": {"a": 7.258, "b": 12.505, "c": 8.497, "beta": 106.83}, "sites": [["Cs", "4g", 0, 0.1698, 0], ["Ce", "4h", 0, 0.3341, 0.5], ["Pa", "2c", 0, 0, 0.5], ["S", "4i", 0.2567, 0, 0.3186], ["S", "8j", 0.2211, 0.1614, 0.681]], "relaxed_in": "r²SCAN+rVV10", "starting_structure": "a calculated one from the Alexandria database"}, "values": {"refractive_index_at_long_wavelengths": 2.09, "electronic_permittivity": 4.36, "refractive_index_at_589_nm": 2.19, "refractive_index_at_589_nm_by_polarisation": {"perpendicular to the ab plane": 2.07, "along a": 2.23, "along b": 2.29}, "birefringence_at_long_wavelengths": 0.167, "birefringence_at_589_nm": 0.222, "abbe_number": null, "onset_of_direct_absorption_at_1_per_μm_eV": 1.98, "onset_above_band_gap_eV": 0.03, "onset_of_direct_absorption_at_10_per_μm_eV": 4.69, "direct_absorption_at_589_nm_per_μm": 6.0, "efficiency_of_an_ideal_solar_cell_0.5_μm_thick_by_direct_absorption_percent": 21.3}, "ground_state": {"method": "r²SCAN+rVV10", "program": "dft", "energy_above_hull_meV_per_atom": 26, "magnetic_order": "ferromagnetic", "kind_of_order_is_decided_in_this_method": false}, "notes_on_the_results": {"notes": ["Every transition is moved up by 1.38 eV, which makes the least direct gap 1.97 eV, as in HSE06. That is also its band gap, to within 0.02 eV.", "The transition across r²SCAN+rVV10's least direct gap, at Γ, is forbidden or nearly so: its Kane energy 2|p|²/m is under 0.01 eV. No transition at that point up to 3.0 eV higher has a mean Kane energy of 1 eV.", "Some polarisation reaches 1 per μm at 1.97 eV, and at 2.11 eV all of them do, a spread of 0.15 eV. The first polarisation lies along a and the last perpendicular to the ab plane, 88° apart.", "Up to 9 eV, the mean ε₂, smoothed by 0.1 eV, has peaks of 0.88 at 2.1 eV, 5.7 at 5.5 eV and 6.7 at 8.6 eV.", "Light of 589 nm lies above the direct gap, so the index there is the real part of a complex one, which we haven't tested and which can change fast with the wavelength. The mean index doesn't rise from 656 nm to 486, where it is 2.26 and 2.04, so it has no Abbe number.", "Sunlight (AM1.5G) offers 15.7 mA/cm² above the band gap of 1.95 eV, of which a film 500 nm thick on a mirror, with no reflection at its front, absorbs 14.0. With only the radiative loss of a perfect absorber with that gap, a film's efficiency would be 21.3%. That is as uncertain as the absorption near the edge.", "The shift exceeds the gap that it corrects, so the strength of the absorption near the edge is uncertain. Where that absorption is strong, the index is uncertain too, even at long wavelengths. In a magnet one shift for all transitions is crude, and those within an ion's own shell, which colour many such crystals, are missing. With Pa, spin–orbit coupling could lower the edge by anything from almost nothing to about 1.2 eV, and no value from this spectrum is corrected for that. If p, d or f levels of Pa form a band edge, spin–orbit coupling mixes them, which can brighten a weak or forbidden transition, though not one that parity forbids, and can shrink the spread between polarisations. r²SCAN+rVV10 misplaces the f levels of Ce and Pa, so the transitions from or to them are unreliable.", "The remaining notes are on the crystal's structure and ground state.", "The ground state's moments on protactinium are the spins alone, without the orbital moments that spin–orbit coupling brings. The real moments on protactinium, and their order, may be quite different, or they may vanish.", "The magnetic order is undecided, since the lowest states are too close to rank with confidence.", "The magnetic order is in doubt, since the runs that ranked the orders may have filled the orbitals differently."]}, "run_times": {"this_property": ["HSE06 single point with band energies, 2 runs (11 atoms, 3×3×3 k-mesh, bands at 7 k-points, spin-polarised): 5.0 to 7.7 min each on 16 vCPUs (Intel Xeon).", "PBEsol+U single point, 2 runs (11 atoms, 8 k-points, spin-polarised): 24 s to 3.7 min each on 4 vCPUs (Intel Xeon).", "PBEsol+U search for the lowest filling of the orbitals (11 atoms, 8 k-points, spin-polarised, light settings): 78 s on 4 vCPUs (Intel Xeon).", "r²SCAN+rVV10 single point with independent-particle optics, 2 runs (11 atoms, 100 k-points, spin-polarised): 6.8 min (1 k-point for the optics, 55 empty bands) and 17 min (100 empty bands, k·p interpolation between the k-points) on 16 vCPUs (Intel Xeon).", "Together these used 10 vCPU-hours."]}}